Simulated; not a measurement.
{"formula": "Ba3CaSi2", "space_group": "Ibam", "property": "point defect", "of": {"defect": "La on Ca's site"}, "method": {"name": "HSE06 supercell at one k-point, with the atoms held where r²SCAN left them after a search in PBEsol, and corrected for its size", "program": "VASP 6.6.1, with our DFT code for the band gap and the permittivities, and pydefect 0.10.1 for the correction"}, "notes": ["Only the nearest neighbours are listed, so longer bonds may be left out.", "A shallow level's depth isn't the hybrid's own, since the model takes its mass and permittivity from the study in r²SCAN."], "caution": "Some of these results are doubtful; see the notes after them.", "structure": {"cell": {"a": 7.693, "b": 16.066, "c": 7.276}, "sites": [["Ba", "4a", 0, 0, 0.25], ["Ba", "8j", 0.204, 0.313, 0], ["Ca", "4b", 0.5, 0, 0.25], ["Si", "8j", 0.2225, 0.6131, 0]], "relaxed_in": "r²SCAN", "starting_structure": "a calculated one from the Alexandria database"}, "values": {"host_band_gap_eV": 0.34, "stable_charges": [1, 0], "further_charges_may_be_stable": true, "transition_levels": [{"charges": "+1/0", "above_valence_band_eV": 0.34, "below_conduction_band_eV": 0.0, "kind": "shallow donor"}]}, "ground_state": {"method": "r²SCAN", "program": "our DFT code", "energy_above_hull_meV_per_atom": 44, "magnetic_order": "none"}, "notes_on_the_results": {"notes": ["Charges from +1 to −1 were calculated, in a supercell of 48 atoms whose images lie 10.6 Å apart. There, at one mean-value k-point, away from Γ, VASP relaxed eleven defect structures with PBEsol, and then, with r²SCAN, the best at each charge that the defect held. A relaxation stops, often at its first step in the second functional, once it is predicted to gain under 4 meV more in the first or 8 meV in the second, and that gain is counted. One that runs out of steps may have up to 50 meV left. The size correction (after Kumagai and Oba) uses a static permittivity of 21 to 63 by axis, from our DFT code's perturbation theory with r²SCAN. That functional gives this crystal a direct gap of only 0.15 eV, so the permittivity is a rough one, from a coarse k-mesh that avoids the points of high symmetry.", "VASP then ran HSE06 on two of the defect's structures and on the perfect cell, with the atoms held. Those are the states that were stable in r²SCAN or might become so, with any other spin that lay lowest in PBEsol but that neither of the two could hold, and the hybrid hasn't tested any other charge. The valence-band top is the perfect cell's highest level, moved by r²SCAN's step from its k-point to the true top, and the gap of 0.3 eV is HSE06's by our DFT code.", "As the Fermi level rises through the gap, the defect's charge goes from +1 to 0. (+1/0) is shallow: no deeper state of its electron was found, and a hydrogen-like model with a calculated band mass of 0.19 free-electron masses binds it by under 0.01 eV. No negative state was found to be stable in the gap.", "Counting from the valence-band top, the study from r²SCAN's energies, in the same gap, has (+1/0) shallow, under 0.01 eV from the conduction-band bottom by a hydrogen-like model.", "At a charge of +1, it has 4 Si at 3.05 Å and 2 Ca at 3.68 Å, where Ca had 4 Si at 3.09 Å and 2 Ca at 3.64 Å.", "Where La has a partly filled d or f shell, its levels are less sure, since its structures and spins come from semilocal functionals, and a hybrid too can misplace such a shell. At a charge of −1 the extra electrons spread widely from each of the search's usual starting structures that settled in PBEsol, whose conduction band lies too low. So four distorted starting structures were relaxed again at a k-point where that band lies 0.16 eV higher. None gave a settled structure with those electrons localised in the gap. A DX centre isn't ruled out.", "The remaining notes are on the crystal's structure and ground state.", "In r²SCAN, a gap as narrow as this crystal's is often half the real one, or less."], "on_the_method": {"known_error": "Twenty donors' levels were 0.13 eV from measured ones on average, but the eight deeper than 0.1 eV were 0.3 off and the worst 1.2."}}, "run_times": {"this_property": ["Our DFT code, r²SCAN single point, 2 runs (12 atoms): 5 s (24 k-points) and 9 s (96 k-points) on 4 vCPUs (AMD EPYC).", "Our DFT code, HSE06 single point with band energies, 3 runs (12 atoms, 32 k-points): from 2.4 min to 3.3 min (both of those: bands at 4 k-points) on 16 vCPUs, summing to 8.3 min.", "Our DFT code, r²SCAN single point with band energies (12 atoms, 48 k-points, bands at 4 k-points): 17 s on 4 vCPUs (Intel Xeon).", "Our DFT code, r²SCAN DFPT permittivity and Born charges with their ground state (12 atoms, 16 k-points): 2.3 min on 16 vCPUs (AMD EPYC).", "Our DFT code, r²SCAN DFPT Γ-point phonons with their ground state (12 atoms, 16 k-points): 9.3 min on 16 vCPUs (Intel Xeon).", "pydefect, finite-size charge corrections, 14 runs: 2 to 4 s each on 4 vCPUs (AMD EPYC), summing to 32 s.", "Its runs, timed or not, include those on the perfect crystal, and the semilocal search for the defect's structures."]}}